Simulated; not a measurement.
{"formula": "LiLuF4", "space_group": "I4_1/a", "property": "relaxed structure and formation energy", "method": {"name": "r²SCAN", "program": "dft", "known_error": "On oxides and halides in our tests, it missed measured formation enthalpies by 0.07 eV per atom and volumes by 1% on average. Its competing phases and elements may have used any of our builds. Put on one zero, their energies agreed within 0.13 meV per atom in nine of ten, but about one magnetic run in fifty ended in another state."}, "notes": ["A learned potential took the relaxation's first steps, and DFT finished it. No distortion of lower symmetry was looked for, except any that an order of spins or orbitals brings, so the crystal may be unstable against one.", "The hull is built from a list of measured and predicted phases of these elements, in the same method. Most of those were relaxed by a learned potential and then loosely by DFT, which in a few left the potential's cell as it was.", "The formation energy is relative to bcc Li, hcp Lu (ferromagnetic in r²SCAN, unlike the real metal; the moments lower that metal by about 25 meV per Lu atom) and F₂ molecules.", "r²SCAN puts Lu's filled 4f levels above fluorine's 2p band, so a fluoride's gap can be too narrow in r²SCAN. In our tests two Lu fluorides' gaps lay 1.2 to 1.3 eV under those with Y in place of Lu, against 0.2 to 0.3 in HSE06.", "The gap of a halide in r²SCAN is typically 25 to 35% too narrow, by our tests."], "values": {"formation_energy_eV_per_atom": -4.008, "energy_above_hull_meV_per_atom": 0, "cohesive_energy_eV_per_atom": 5.58, "band_gap_eV": 8.04, "gap_is_direct": false, "least_direct_gap_eV": 8.07, "density_g_per_cm3": 6.24, "volume_Å3_per_atom": 11.43, "magnetic_order": "none", "dimensions_of_bonding": 3, "is_polar": false, "nearest_neighbours_Å": {"Li–F": 1.88, "Lu–F": 2.2}, "neighbours": {"Li": "4 F at 1.88 Å [LiF₄ tetrahedron, angles 102 to 126°]", "Lu": "8 F (4 at 2.20 and 4 at 2.26 Å) [LuF₈ triangular dodecahedron]", "F": "1 Li at 1.88 Å and 2 Lu at 2.20 and 2.26 Å"}, "shortest_distances_of_other_pairs_Å": {"Li–Lu": 3.61, "Li–Li": 3.67, "Lu–Lu": 3.67}, "lowest_mixture_of_other_formulas": [{"formula": "LuF3", "space_group": "Pnma", "share_of_atoms": 0.667, "formation_energy_eV_per_atom": -4.392, "structure_is_by_analogy": true}, {"formula": "LiF", "space_group": "Fm-3m", "share_of_atoms": 0.333, "formation_energy_eV_per_atom": -3.171, "structure_is_from": "the Materials Project"}], "energy_above_that_mixture_meV_per_atom": -23}, "measured": ["Measured: band gap 11.0 eV (scheelite).", "Measured: band gap 10.4 eV (scheelite, single crystal).", "Measured: density 6.19 g/cm³ (scheelite, single crystal).", "Measured: density 6.186 g/cm³ (scheelite, 300 K)."], "structure": {"origin_choice": 2, "cell": {"a": 5.11, "c": 10.511}, "sites": [["Li", "4a", 0, 0.25, 0.125], ["Lu", "4b", 0, 0.25, 0.625], ["F", "16f", 0.1665, 0.033, 0.7942]], "relaxed_in": "r²SCAN", "before_relaxation": {"source": "a calculated one from the Materials Project", "space_group": "C2/c", "cell": {"a": 7.103, "b": 10.374, "c": 5.04, "beta": 134.32}, "sites": [["Li", "4e", 0, 0.1199, 0.25], ["Lu", "4e", 0, 0.6259, 0.25], ["F", "8f", 0.165, 0.2059, 0.1321], ["F", "8f", 0.2166, 0.4568, 0.2944]]}}, "notes_on_the_results": {"notes": ["The crystal's relaxation began in space group C2/c with 12 atoms in the primitive cell, and ended within 0.03 Å of the higher symmetry of space group I4_1/a.", "Through its 4 F, Li shares corners with 8 Lu. Through its 8 F, Lu shares edges with 4 Lu, and corners with 8 Li.", "Another structure of this formula, one from the Materials Project in space group C2/c, is level with the crystal, and has nearly the same volume.", "The relaxed crystal is itself among the listed phases, one built by analogy with a form of LiYF₄.", "No moments survive from a start with parallel spins.", "The band gap is indirect, from a point near k = (0.53, 0.19, 0) to Γ. The least direct gap lies at Γ. Here k is in the reciprocal axes of the conventional cell."]}, "run_times": {"relaxation_and_ground_state": ["r²SCAN single point, 2 runs (12 atoms): 10 s (75 k-points, spin-polarised) and 10 s (300 k-points) on 4 vCPUs (AMD EPYC).", "r²SCAN relaxation (12 atoms, 75 k-points, 7 steps): 17 s on 4 vCPUs (AMD EPYC).", "r²SCAN single point with band energies, 2 runs (12 atoms, 75 k-points): 8 s (bands at 13 k-points) and 11 s (bands at 81 k-points) on 4 vCPUs (AMD EPYC).", "Together these used 3.7 vCPU-minutes."]}}